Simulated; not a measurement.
{"formula": "Ca2La2Y", "space_group": "P-3m1", "property": "a calculation that gave no result", "of": {"calculation": "the spins' linear response", "settings": {"transition": "Néel", "functional": "r2SCAN"}}, "method": {"name": "the spins' linear response, for the crystal as relaxed in r²SCAN", "program": "dft"}, "notes": ["The remaining notes are on the crystal's structure and ground state.", "r²SCAN can give a metal moments that are too large, or that the real one lacks, and can choose the wrong order."], "caution": "The crystal's structure or ground state is in some doubt; see the notes after the results.", "structure": {"cell": {"a": 3.798, "c": 15.76}, "sites": [["Ca", "2d", "1/3", "2/3", 0.3948], ["La", "2d", "1/3", "2/3", 0.8121], ["Y", "1a", 0, 0, 0]], "relaxed_in": "r²SCAN", "starting_structure": "a calculated one from the Alexandria database"}, "ground_state": {"method": "r²SCAN", "program": "dft", "energy_above_hull_meV_per_atom": 17, "magnetic_order": "antiferromagnetic"}, "notes_on_the_results": {"notes": ["The calculation in r²SCAN gave no ordering temperature. In this calculation the moments die, so there is nothing to couple.", "The remaining notes are on the crystal's structure and ground state.", "In its magnetic order, a distortion shifts atoms by up to 0.01 Å, which is averaged out in the structure that is given."]}, "run_times": {"this_calculation": ["r²SCAN single point (20 atoms, 49 k-points, spin-polarised, light settings): 34 s on 16 vCPUs (AMD EPYC)."]}}